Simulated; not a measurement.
{"formula": "NaZnAs", "space_group": "P4/nmm", "property": "lattice thermal conductivity", "of": {"temperature_K": 600}, "method": {"name": "the phonons' Boltzmann equation with three-phonon, four-phonon and isotope scattering, and wave-like tunnelling between branches, on forces from r²SCAN", "program": "The DFT code, phono3py 4.13 and FourPhonon 1.3, with our own scripts for the force constants", "known_error": "In our tests near 300 K, some in PBEsol, crystals that were too anharmonic for this method or had imaginary modes came out at 0.3 to 4 times the measured value."}, "notes": ["The crystal is taken as perfectly ordered, and any mixing of its elements on one kind of site, as in a solid solution, would usually lower the conductivity, and greatly if their masses differ widely.", "Wavevectors q are in the reciprocal axes of the conventional cell."], "caution": "Some of these results are doubtful; see the notes after them.", "values": {"conductivity_W_per_m_K": null}, "structure": {"origin_choice": 2, "cell": {"a": 4.141, "c": 7.053}, "sites": [["Na", "2c", 0.25, 0.25, 0.3512], ["Zn", "2a", 0.75, 0.25, 0], ["As", "2c", 0.25, 0.25, 0.7829]], "relaxed_in": "r²SCAN", "starting_structure": "a calculated one from the Materials Project"}, "ground_state": {"method": "r²SCAN", "program": "dft", "energy_above_hull_meV_per_atom": 0, "magnetic_order": "none"}, "notes_on_the_results": {"notes": ["The conductivity isn't settled, since in displacements as large as thermal motion's at 600 K the cubic forces are 33.8% of the harmonic ones, and we trust force constants of the lattice at rest only up to 30%. Its phonons' widths are on average 6.6% of their frequencies. The fitted force constants give no imaginary phonon.", "The solution itself came to 1.32 W/(m K), as a mean over directions. That and the figures below may be far off, and count as no values. In our tests, crystals that were too anharmonic mostly came out at 0.4 to 0.9 times their measured conductivities, but CuI at 4 times. The force constants were fitted to the forces in 108 randomly displaced supercells, with Born charges found by perturbation theory with r²SCAN.", "By direction, the solution came to 1.53 W/(m K) in the plane of a and b, and 0.90 along c.", "The heat capacity is 2.03 MJ/(m³ K). In displacements as large as classical thermal motion's, the cubic forces are 34% of the harmonic ones. The strongest bonds set that figure, which says little of a loosely held atom. Over all the modes, most of which carry little heat, the phonons' widths are on average 6.6% of their frequencies, and would be 4.4% without four-phonon scattering. Four-phonon collisions make 18% of the scattering of those that carry the heat.", "Half of the heat is carried by phonons below 60 cm⁻¹, and nine tenths below 145, in a spectrum that reaches 237. Half is carried by free paths of over 3.8 nm, in modes that hold 3.0% of the heat capacity. Half is carried by phonons that are faster than 2.1 km/s, and half by those that live longer than 1.9 ps. These medians follow whichever modes still carry the heat, so more scattering can raise them.", "By frequency, in steps of 20 cm⁻¹ from zero, the shares of the heat are 11, 22, 17, 19, 14, 4, 2, 3 and 5%, with 2% above 180. By branch, counted from the lowest at each wavevector, the first 6 carry 20, 26, 26, 9, 5 and 1%, and the other 12 together 13%.", "These are the 8 modes with the largest shares of the heat on this mesh of 2,025 wavevectors, each with its number of equivalent wavevectors, its frequency, speed and lifetime, and their joint share: branch 3 at q = (1/15, 0, 0), ×4, 25 cm⁻¹, 4.5 km/s, 15 ps, 3.5%; branch 2 at q = (1/15, 0, 0), ×4, 12 cm⁻¹, 2.3 km/s, 48 ps, 2.9%; branch 3 at q = (1/15, 0, 1/9), ×8, 31 cm⁻¹, 4.0 km/s, 8.2 ps, 2.5%; branch 2 at q = (1/15, 0, 1/9), ×8, 19 cm⁻¹, 2.5 km/s, 16 ps, 2.0%; branch 1 at q = (0, 0, 1/9), ×2, 13 cm⁻¹, 2.3 km/s, 43 ps, 1.2%; branch 2 at q = (0, 0, 1/9), ×2, 13 cm⁻¹, 2.3 km/s, 43 ps, 1.2%; branch 3 at q = (0, 0, 1/9), ×2, 20 cm⁻¹, 3.8 km/s, 15 ps, 1.2%; branch 3 at q = (1/15, 1/15, 1/9), ×8, 36 cm⁻¹, 3.6 km/s, 5.3 ps, 1.2%. The modes nearest Γ also stand for the longer waves that the mesh misses, so their shares, and those of the lowest frequencies, depend on the mesh. The four-phonon rates are sampled at random, so the lifetime and share of a mode that is scattered mostly that way can be far off.", "It would be 23% higher without four-phonon scattering, the same with one isotope of each element, and the same by relaxation times, which treat every collision as resisting the flow. Tunnelling between modes gives 16% of it, or 0.22 W/(m K), which is left out of the shares of the heat above. Our own correction for the longest sound waves, which phono3py's mesh samples poorly, gives 7% of the conductivity. In grains of 100 nm, whose walls scatter every phonon, it is 1.18 W/(m K), or 89% as much. That includes 0.22 W/(m K) of tunnelling, which was calculated again with the walls' scattering added to the modes' widths. Of the heat in those grains, tunnelling aside, half is carried below 68 cm⁻¹ and nine tenths below 153, and the lowest three branches carry 69%. With tunnelling, the conductivity within such a grain is 1.39 W/(m K) along a, 1.39 along b and 0.78 along c. Tunnelling isn't calculated again for the mean values without four-phonon scattering and with one isotope of each element, but is held at 0.22 W/(m K).", "By the fitted force constants, the lowest optical mode at Γ is 74 cm⁻¹, moving the atoms mostly perpendicular to c, with 66% of its kinetic energy on As and 26% on Zn; and the lowest mode of the waves that double the cell, at Z, is 35 cm⁻¹, moving the atoms mostly perpendicular to c, with 51% of its kinetic energy on Zn and 44% on As. Under 40 cm⁻¹ the fit can be off by tens of cm⁻¹, and can hide a weak instability. A mode can be low because its atoms are heavy, so these shares needn't show which atom is held most loosely.", "At 600 K its phonons are strongly damped. Heat then also shifts their frequencies, which is left out, and can change the value by a third or more.", "A separate calculation of its harmonic spectrum, by frozen waves, found no imaginary mode at its own wavevectors.", "The remaining notes are on the crystal's structure and ground state.", "At its size, the gap in r²SCAN is typically 20 to 40% too narrow, by our tests, and can be under half the real one."]}, "run_times": {"this_property": ["Drawing of randomly displaced supercells: 1 s on 4 vCPUs (AMD EPYC).", "r²SCAN single point, 106 runs: from 7 s (18 atoms, 12 k-points) to 23 s (30 atoms, 12 k-points) on 4 vCPUs (AMD EPYC), summing to 26 min.", "r²SCAN single point, 6 runs: from 8 s (18 atoms, 48 k-points) to 14 s (30 atoms, 3×3×3 k-mesh) on 16 vCPUs (AMD EPYC), summing to 63 s.", "r²SCAN DFPT permittivity and Born charges with their ground state (6 atoms, 192 k-points, 1,792-point k-mesh for the density and further k-points of its own for the field's response): 2.3 min on 4 vCPUs (AMD EPYC).", "phono3py and FourPhonon, phonon Boltzmann transport with three-phonon scattering and randomly sampled four-phonon processes, after a fit of force constants to given forces (6 atoms, 2,025 three-phonon q-points): 4.4 min on 16 vCPUs (AMD EPYC).", "Together these used 3.3 vCPU-hours."]}}